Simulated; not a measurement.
{"formula": "SrCuGa2Si", "space_group": "Imm2", "property": "electric field gradients and quadrupole couplings", "method": {"name": "r²SCAN", "program": "dft", "known_error": "In our tests on 74 crystals, 83 quadrupole couplings of various elements lay typically 10% from the measured ones, and within 25% four times in five, though small ones can be far off."}, "notes": ["The gradients are for atoms at rest. Vzz is the tensor's principal value of largest size. A coupling is the size of eQVzz/h, for the isotope's tabulated quadrupole moment Q (Stone, IAEA, INDC(NDS)-0833, 2021). A site's number counts its element's sites in the structure's order."], "caution": "Some of these results are doubtful; see the notes after them.", "values": {"sites": {"Sr": {"Vzz_1e21_V_per_m2": 1.68, "asymmetry": 0.04, "isotope": "87Sr", "quadrupole_coupling_size_MHz": 12.4, "highest_NQR_line_MHz": 2.07}, "Cu": {"Vzz_1e21_V_per_m2": -2.78, "asymmetry": 0.5, "Vzz_axis": "along c", "isotope": "63Cu", "quadrupole_coupling_size_MHz": 14.8, "highest_NQR_line_MHz": 7.7}, "Ga1": {"Vzz_1e21_V_per_m2": 0.66, "asymmetry": 0.61, "isotope": "69Ga", "quadrupole_coupling_size_MHz": 2.73, "highest_NQR_line_MHz": 1.45}, "Ga2": {"Vzz_1e21_V_per_m2": -5.09, "asymmetry": 0.12, "isotope": "69Ga", "quadrupole_coupling_size_MHz": 21.0, "highest_NQR_line_MHz": 10.5}, "Si": {"Vzz_1e21_V_per_m2": -1.95, "asymmetry": 0.08}}}, "structure": {"cell": {"a": 4.182, "b": 4.258, "c": 10.597}, "sites": [["Sr", "2a", 0, 0, 0], ["Cu", "2b", 0, 0.5, 0.2589], ["Ga", "2a", 0, 0, 0.6185], ["Ga", "2b", 0, 0.5, 0.7492], ["Si", "2a", 0, 0, 0.3813]], "relaxed_in": "r²SCAN", "starting_structure": "a calculated one from the Alexandria database"}, "ground_state": {"method": "r²SCAN", "program": "dft", "energy_above_hull_meV_per_atom": 41, "magnetic_order": "none"}, "notes_on_the_results": {"notes": ["By Löwdin's projections, Cu's d orbitals hold 9.71 electrons, and dxy + dx²−y² − (dxz + dyz)/2 − dz² is +0.02, with z along the axis of Vzz. These counts move charge from anions to cations, so they compare only between sites with like neighbours, and to about 0.03 electron. A positive imbalance makes Vzz more positive, but uneven p orbitals, which aren't counted, often outweigh it.", "At Sr, Ga1, Ga2 and Si, a coarser mesh of k-points may change the gradient by up to a quarter, or by 0.04 × 10²¹ V/m² where it is small."]}, "run_times": {"this_property": ["r²SCAN single point with electric field gradients (5 atoms, 4,320 k-points): 21 s on 16 vCPUs (AMD EPYC).", "r²SCAN single point with electric field gradients (5 atoms, 1,944 k-points): 44 s on 4 vCPUs (AMD EPYC).", "r²SCAN single point (5 atoms, 960 k-points): 25 s on 4 vCPUs (AMD EPYC).", "Together these used 10 vCPU-minutes."]}}